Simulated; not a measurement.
{"formula": "ZrBeSi", "space_group": "P6_3/mmc", "property": "Seebeck coefficient against doping and temperature", "of": {"carriers": "holes"}, "method": {"name": "Boltzmann equation at a constant relaxation time, on r²SCAN's bands with spin–orbit coupling", "program": "The DFT code and BoltzTraP2 26.3.1", "known_error": "In our tests on six undoped semimetals at 300 K, it had the wrong sign in four, and missed the measured coefficients by 9 to 177 μV/K. In later tests with the DFT code on ScAs and WSi₂, whose bands overlap by over 1 eV, it had the right signs, and missed their small coefficients by up to 7 μV/K. Our only test on a doped crystal whose bands overlap by over 0.1 eV in r²SCAN was Cu₃SbSe₄, which is really a semiconductor, and there it missed measured coefficients by up to 340 μV/K."}, "notes": ["Each mass is that of one parabolic band with as many holes and the same conductivity or Seebeck coefficient. Those are of the holes alone, and count the undoped crystal's own among them.", "The values without an axis are for grains of all orientations side by side.", "While one sign of carrier conducts, the coefficient depends on how the relaxation time changes with energy, and not on its length. The second set of values has scattering in proportion to the density of states, which in doped crystals missed measurements by more, nearly always falling short, and sometimes had the wrong sign. Among undoped semimetals it had the measured sign in CoSi, NbP, NbAs, TaAs and ScAs, but on r²SCAN's bands not in Fe₂VAl.", "Doping only moves the Fermi level in the static crystal's bands, which is crude at 10²¹ per cm³. Phonon drag and polarons are left out, and whether the crystal can be so doped or so heated isn't calculated."], "caution": "Some of these results are doubtful; see the notes after them.", "structure": {"cell": {"a": 3.729, "c": 7.238}, "sites": [["Zr", "2a", 0, 0, 0], ["Be", "2c", "1/3", "2/3", 0.25], ["Si", "2d", "1/3", "2/3", 0.75]], "relaxed_in": "r²SCAN", "starting_structure": "a calculated one from the Materials Project"}, "values": {"net_doping_per_cm3": [1e+18, 1e+19, 1e+20, 1e+21], "seebeck_coefficient_microvolt_per_K": {"300 K": [-15, -15, -12, 31], "600 K": [-15, -14, -9, 36], "900 K": [-15, -15, -10, 30]}, "seebeck_coefficient_with_scattering_by_density_of_states_microvolt_per_K": {"300 K": [-17, -17, -15, 4], "600 K": [-28, -28, -25, 6], "900 K": [-28, -28, -26, 0]}, "seebeck_coefficient_by_axis_microvolt_per_K": {"a": {"300 K": [-19, -19, -14, 40], "600 K": [-14, -13, -7, 44], "900 K": [-10, -10, -5, 38]}, "c": {"300 K": [-9, -9, -7, 15], "600 K": [-17, -17, -13, 20], "900 K": [-24, -24, -20, 14]}}, "conductivity_over_relaxation_time_1e18_per_ohm_m_s": {"300 K": [120, 120, 110, 130], "600 K": [130, 130, 130, 150], "900 K": [160, 160, 150, 160]}, "conductivity_over_relaxation_time_by_axis_1e18_per_ohm_m_s": {"a": {"300 K": [110, 110, 110, 130], "600 K": [130, 130, 130, 140], "900 K": [150, 150, 150, 160]}, "c": {"300 K": [130, 130, 130, 140], "600 K": [140, 140, 140, 150], "900 K": [160, 160, 160, 160]}}, "undoped_seebeck_coefficient_microvolt_per_K": {"300 K": -15, "600 K": -15, "900 K": -15}, "undoped_seebeck_coefficient_with_scattering_by_density_of_states_microvolt_per_K": {"300 K": -17, "600 K": -28, "900 K": -29}, "undoped_seebeck_coefficient_by_axis_microvolt_per_K": {"a": {"300 K": -19, "600 K": -14, "900 K": -10}, "c": {"300 K": -9, "600 K": -17, "900 K": -24}}, "undoped_conductivity_over_relaxation_time_1e18_per_ohm_m_s": {"300 K": 120, "600 K": 130, "900 K": 160}, "undoped_conductivity_over_relaxation_time_by_axis_1e18_per_ohm_m_s": {"a": {"300 K": 110, "600 K": 130, "900 K": 150}, "c": {"300 K": 130, "600 K": 140, "900 K": 160}}, "undoped_carriers_of_each_sign_per_cm3": {"300 K": 3.7e+20, "600 K": 4.8e+20, "900 K": 6.3e+20}, "fermi_level_below_the_valence_band_top_eV": {"300 K": [0.27, 0.27, 0.28, 0.37], "600 K": [0.27, 0.27, 0.28, 0.37], "900 K": [0.26, 0.26, 0.27, 0.36]}, "conductivity_mass_in_electron_masses": {"300 K": [0.18, 0.18, 0.19, 0.26], "600 K": [0.22, 0.22, 0.22, 0.28], "900 K": [0.26, 0.26, 0.26, 0.3]}, "seebeck_mass_in_electron_masses": {"300 K": [1.0, 1.0, 1.1, 1.7], "600 K": [1.2, 1.2, 1.3, 1.5], "900 K": [1.3, 1.3, 1.4, 1.5]}, "highest_power_factor_over_relaxation_time_1e10_W_per_m_K2_s": {"300 K": 13, "600 K": 19, "900 K": 15}, "doping_at_that_power_factor_per_cm3": {"300 K": 1e+21, "600 K": 1e+21, "900 K": 1e+21}, "seebeck_coefficient_at_that_power_factor_microvolt_per_K": {"300 K": 31, "600 K": 36, "900 K": 30}, "overlap_of_these_bands_eV": 0.66}, "ground_state": {"method": "r²SCAN", "program": "dft", "energy_above_hull_meV_per_atom": 0, "magnetic_order": "none"}, "notes_on_the_results": {"notes": ["The undoped crystal's own electrons and holes change the coefficient by 10 μV/K or more up to 10²¹ per cm³ at 300 K, up to 10²¹ at 600 K and up to 10²¹ at 900 K, and the second set's often at heavier doping and lower temperature too. Those values, of which some even have their sign reversed, hang on the overlap, and on giving electrons and holes the same relaxation time. HSE06 gives these bands no gap.", "The bands have an overlap of 0.66 eV, against an overlap of 0.70 eV without spin–orbit coupling. A narrow gap or an overlap can change much with the method, and these results with it.", "Within 0.3 eV of their top, the valence bands have maxima at a point near k = (0.03, 0.03, 0) (one valley), at a point near k = (0.25, 0.25, 0) (6 valleys, 0.13 eV lower) and at A (one valley, shared by 2 bands, 0.14 eV lower). Here k is in the reciprocal axes of the conventional cell. Valleys with a barrier of under 15 meV between them count as one.", "BoltzTraP2 interpolated the bands from 648 k-points that symmetry leaves distinct, and misses further points in and around the overlap by about 5 meV.", "If the real crystal has a gap, even HSE06 may leave it too narrow or closed, since the structure was relaxed without one, which can move the bonds that set it.", "The undoped values hang on the overlap, and the coefficient above all on the assumption that electrons and holes have the same relaxation time.", "The highest power factor is sought among the dopings of 10¹⁷ to 10²¹ per cm³ that give the coefficient the carriers' own sign, and leave the Fermi level within 0.5 eV of the overlap. At 300, 600 and 900 K it is still rising at one of those limits. At 300, 600 and 900 K its coefficient is under 100 μV/K in size, so the carriers' own conduction of heat would leave a poor thermoelectric."]}, "run_times": {"this_property": ["r²SCAN+SOC single point with band energies, 4 runs (6 atoms, 726 k-points): from 6 s (bands at 42 k-points) to 11 s (bands at 248 k-points) on 16 vCPUs (AMD EPYC), summing to 38 s.", "BoltzTraP2, band interpolation and Boltzmann transport (6 atoms, 8 bands, 648 irreducible k-points): 45 s on 4 vCPUs (AMD EPYC).", "BoltzTraP2, band interpolation and search for valleys (6 atoms, 8 bands, 648 irreducible k-points): 43 s on 4 vCPUs (AMD EPYC).", "Together these used 16 vCPU-minutes."]}}